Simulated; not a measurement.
{"material": "amorphous As₃₂Ge₁₈S₅₀", "nominal_atomic_percent": {"As": 32.0, "Ge": 18.0, "S": 50.0}, "how_its_cells_were_made": "A learned potential (a NEP) cooled 6 melts of about 100 atoms (starting temperature 1200 K) at 0.7 K/ps, under 0.3 GPa, and another, PET-MAD, annealed them. VASP, in r²SCAN+rVV10 without spin, then relaxed each glass's atoms and volume at 0 K. The melts were cooled under a load, which was chosen to bring six trial glasses near their measured densities. So fast a quench leaves more disorder than a real glass has, and the composition may really crystallise or unmix.", "cell": "Number 1 of 6. One cell's values scatter about the glass's.", "atoms_in_the_cell": {"As": 32, "Ge": 18, "S": 50}, "structure": {"method": "A learned potential's quench, last relaxed in r²SCAN+rVV10 by our DFT code.", "cubic_cell_side_angstrom": 13.767, "positions_angstrom": {"As": [[8.01, 11.44, 12.57], [11.07, 12.73, 0.6], [11.79, 4.14, 3.82], [13.65, 12.02, 9.42], [8.89, 3.1, 2.58], [2.46, 11.62, 5.65], [1.38, 4.8, 4.58], [5.99, 9.99, 12.48], [13.6, 10.08, 0.96], [10.5, 9.96, 7.41], [5.85, 10.4, 1.15], [10.31, 6.19, 7.45], [10.54, 8.09, 9.05], [3.75, 3.88, 0.33], [6.07, 0.11, 1.99], [3.87, 4.85, 11.82], [8.12, 0.85, 3.25], [9.59, 2.52, 0.2], [13.33, 12.43, 1.81], [13.16, 4.17, 5.91], [8.14, 0.61, 8.6], [12.44, 4.27, 12.0], [11.81, 3.64, 0.58], [2.26, 0.68, 10.68], [0.69, 11.05, 11.6], [6.35, 8.03, 1.85], [10.43, 13.32, 8.23], [11.18, 10.07, 0.61], [2.28, 12.6, 8.99], [12.52, 5.22, 8.02], [2.73, 10.58, 10.35], [1.37, 13.19, 12.63]], "Ge": [[2.26, 7.11, 0.27], [7.83, 11.68, 6.58], [12.44, 1.14, 11.94], [4.13, 4.48, 7.2], [7.11, 5.45, 8.42], [12.5, 1.86, 6.02], [12.96, 8.39, 8.83], [5.18, 2.09, 4.83], [13.1, 9.56, 3.3], [4.25, 11.61, 11.94], [12.64, 7.57, 12.17], [8.27, 5.58, 0.65], [6.93, 13.64, 12.13], [2.15, 1.81, 6.18], [10.03, 8.27, 2.22], [4.6, 10.57, 5.7], [2.74, 9.51, 3.24], [5.39, 7.64, 7.8]], "S": [[4.73, 4.28, 5.06], [2.96, 9.12, 0.99], [7.13, 4.5, 2.24], [11.45, 8.2, 3.96], [11.1, 9.26, 12.31], [0.11, 10.24, 7.99], [0.42, 0.47, 6.64], [5.06, 9.82, 7.8], [6.38, 11.79, 4.89], [11.08, 2.7, 11.08], [4.55, 8.75, 4.32], [6.56, 1.29, 0.07], [13.6, 7.04, 7.18], [9.16, 4.8, 8.86], [13.71, 4.92, 2.84], [8.36, 9.54, 6.8], [0.11, 1.37, 10.26], [3.44, 6.58, 7.55], [10.82, 2.33, 7.21], [8.27, 1.12, 10.84], [5.75, 3.67, 8.52], [11.55, 12.84, 12.16], [10.17, 11.25, 9.24], [1.04, 8.5, 4.28], [3.1, 5.61, 1.67], [6.94, 12.46, 8.48], [12.47, 11.68, 3.8], [4.13, 0.82, 6.36], [10.31, 6.21, 1.39], [2.63, 11.71, 3.41], [8.1, 8.59, 3.24], [6.3, 7.06, 9.77], [13.04, 1.76, 0.26], [5.08, 13.39, 10.9], [7.95, 11.36, 1.08], [2.18, 3.46, 7.71], [13.72, 6.89, 0.26], [3.32, 7.03, 12.1], [6.88, 6.58, 6.5], [11.1, 6.04, 11.64], [9.71, 12.82, 6.12], [4.52, 1.57, 2.77], [7.3, 7.4, 13.64], [0.42, 7.77, 10.61], [3.18, 12.47, 13.72], [2.1, 3.68, 12.58], [8.52, 4.11, 12.8], [7.32, 1.6, 5.2], [12.02, 1.84, 3.8], [1.77, 2.6, 4.14]]}}, "density": {"method": "The volume that VASP's r²SCAN+rVV10 gave after the learned potential's quench.", "known_error": "It was about 4% under the measured density in 32 chalcogenide glasses and films.", "g_per_cm3": 3.38}, "thermal_conductivity": {"method": "Calculated by the harmonic theory of Allen and Feldman, in r²SCAN+rVV10 without spin, by our plane-wave PAW DFT code. That relaxed the cell's atoms again at its volume, to 0.003 eV/Å, and found its force constants by perturbation theory, at 300 eV and Γ. They were interpolated to 4×4×4 wavevectors. The long-ranged forces of the Born charges are left out in this cell, where the filled and empty levels at that k-point, which may be a defect's, lie within 0.5 eV, and the levels there are smeared by 0.05 eV. A mode's diffusivity sums its couplings to the others by the heat flux, and we gave that sum's delta function a Gaussian's standard deviation of 0.57 meV, which is four spacings of the lower half of the modes. The modes have Bose–Einstein statistics, and the structure is frozen at every temperature. Anharmonicity, the long free paths of sound waves, any electrons' heat and a film's interfaces are left out.", "known_error": "It usually reads low, and it failed its check on changes. For about 35 chalcogenide glasses and films at room temperature, it gave a median of about 0.75 of the measured value, and 0.6 to 1.15 for eight in ten. Most bulk selenides read about 0.7, as did Ge₂Sb₂Te₅, the best-measured film, while one laboratory's films and two Te-rich glasses mostly read high. It followed the changes among bulk Ge–Ga–Se glasses, but among like tellurides it did worse than assuming none. Other temperatures are unchecked, and many such glasses soften or crystallise below 600 K.", "at_300_k_w_per_m_k": 0.153, "along_x_y_and_z_at_300_k_w_per_m_k": [0.173, 0.171, 0.115], "by_temperature_w_per_m_k": {"100 K": 0.129, "150 K": 0.141, "200 K": 0.147, "250 K": 0.151, "300 K": 0.153, "400 K": 0.155, "500 K": 0.156, "600 K": 0.157}}, "run_times": ["r²SCAN+rVV10 relaxation, perturbation theory and Allen–Feldman sums in our DFT code (100 atoms): 643 s on 16 vCPUs (AMD EPYC)."]}